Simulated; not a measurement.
{"formula": "MgSeO4·H2O", "space_group": "C2/c", "property": "electric field gradients and quadrupole couplings", "method": {"name": "r²SCAN", "program": "dft", "known_error": "In our tests on 74 crystals, 83 quadrupole couplings of various elements lay typically 10% from the measured ones, and within 25% four times in five, though small ones can be far off."}, "notes": ["The gradients are for atoms at rest. Vzz is the tensor's principal value of largest size. A coupling is the size of eQVzz/h, for the isotope's tabulated quadrupole moment Q (Stone, IAEA, INDC(NDS)-0833, 2021). A site's number counts its element's sites in the structure's order.", "Our tests had no ²H. Where water or a CH₃, NH₃ or NH₄ group turns, a measured coupling is an average, and can be far smaller.", "The remaining notes are on the crystal's structure and ground state.", "The gap in r²SCAN is typically 20 to 30% too narrow, by our tests."], "caution": "Some of these results are doubtful; see the notes after them.", "structure": {"cell": {"a": 6.954, "b": 8.146, "c": 7.629, "beta": 116.55}, "sites": [["Mg", "4c", 0.25, 0.25, 0], ["H", "8f", 0.0807, 0.0514, 0.7026], ["Se", "4e", 0, 0.4162, 0.25], ["O", "4e", 0, 0.8759, 0.25], ["O", "8f", 0.0176, 0.3029, 0.0815], ["O", "8f", 0.2165, 0.4669, 0.8496]], "relaxed_in": "r²SCAN", "starting_structure": "a calculated one from the Materials Project"}, "values": {"sites": {"Mg": {"Vzz_1e21_V_per_m2": 1.29, "asymmetry": 0.34, "Vzz_axis": "towards a neighbouring O", "isotope": "25Mg", "quadrupole_coupling_size_MHz": 6.23, "highest_NQR_line_MHz": 1.83}, "H": {"Vzz_1e21_V_per_m2": 3.1, "asymmetry": 0.09, "isotope": "2H", "quadrupole_coupling_size_MHz": 0.214, "highest_NQR_line_MHz": 0.165}, "Se": {"Vzz_1e21_V_per_m2": -2.08, "asymmetry": 0.86}, "O1": {"Vzz_1e21_V_per_m2": -11.3, "asymmetry": 0.88, "isotope": "17O", "quadrupole_coupling_size_MHz": 6.98, "highest_NQR_line_MHz": 1.88}, "O2": {"Vzz_1e21_V_per_m2": 17.5, "asymmetry": 0.07, "isotope": "17O", "quadrupole_coupling_size_MHz": 10.8, "highest_NQR_line_MHz": 3.24}, "O3": {"Vzz_1e21_V_per_m2": 17.1, "asymmetry": 0.21, "isotope": "17O", "quadrupole_coupling_size_MHz": 10.6, "highest_NQR_line_MHz": 3.14}}}, "ground_state": {"method": "r²SCAN", "program": "dft", "energy_above_hull_meV_per_atom": 0, "magnetic_order": "none"}, "notes_on_the_results": {"notes": ["Where the asymmetry is near 1, Vzz's sign and axis say little."]}, "run_times": {"this_property": ["r²SCAN single point with electric field gradients (18 atoms, 243 k-points): 6 s on 16 vCPUs (AMD EPYC)."]}}